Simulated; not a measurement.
{"material": "amorphous Sc₀.₇Al₀.₃O₁.₂₉N₀.₁₄ on GaN", "family": "amorphous insulators on GaN and silicon carbide", "design": {"channel": "GaN", "host": "Sc", "guest": "Al", "share": 0.3, "nitrogen": 0.1}, "what": "band alignment of amorphous Sc₀.₇Al₀.₃O₁.₂₉N₀.₁₄ on GaN(0001)", "method": "The line-up is the mean of 10 stacks in r²SCAN, and the insulator's edges are the median of 6 vibrating cells in dielectric-dependent PBE0. All were quenched with the learned potential PET-MAD. The channel's edges are HSE06's, with spin–orbit coupling. The code is our DFT code, but for the channel's lattice and spin–orbit shift and the permittivity, which are VASP's. The interfaces are abrupt, with no interlayer. A stack has a gap if r²SCAN gives it over 0.3 eV at its one k-point. The others are averaged in, and the barriers are unsound if they are the majority. The optical permittivity is from r²SCAN in VASP.", "check_against_measurements": {"summary": "Barriers for holes were compared with 18 photoemission values from three groups, mostly of simple oxides on GaN. A change of insulator within one group's values was 0.63 eV off, against 1.03 eV for predicting no change, but among the metal oxides alone it was hardly better than predicting no change. Barriers for electrons failed the same check (1.6 eV off, no better than no change), and oxynitrides, the interface's own dipole and the other properties are unchecked.", "properties": {"barrier for holes": {"bar": "missed, with an error in a change of 0.63 eV, where 0.5 was allowed and predicting no change gives 1.03", "least_change_taken_as_resolved": "0.65 eV"}}, "failed": {"barrier for electrons": "an error in a change of 1.63 eV, against a bar of 0.50 and 1.60 for predicting no change"}}, "known_limit": "Against 12 measured cases on GaN and SiC, ten of this method's conduction edges were within about 0.8 eV, as often high as low. MgO's was about 3 eV too low, and that of an oxide of Al and Ti 1.5 eV too high. So a change in the barrier for electrons between insulators was no better than predicting none.", "caveats": ["By our own rule, a cell is partly crystallised if its cations' strongest Bragg peak is over half a perfect crystal's. Glassy ones have 0.15 to 0.4 of it, and some lie between.", "The hybrid's gaps of these glasses can miss those of real films by about 2 eV either way. Silica's is 9.9 eV against a measured 8.9 (Afanas'ev and Stesmans, 2000), and MgO's barriers on GaN are 2.3 eV for holes and 0.1 for electrons, against a measured 1.2 and 2.8 (Supardan and colleagues, 2019)."], "percent_of_stacks_with_a_gap": 100.0, "channel_gap_ev": 3.154, "values": {"electron_barrier_ev": 1.719, "hole_barrier_ev": 0.401, "insulator_gap_ev": 5.274}, "standard_errors_of_sampling": {"electron_barrier_ev": 0.104, "hole_barrier_ev": 0.089, "insulator_gap_ev": 0.126}, "partly_crystallised_but_counted_with_the_rest": {"stacks": "0 of 10", "cells_of_the_glass": "0 of 6"}, "definitions": "The barrier for holes is the channel's valence edge less the insulator's, and that for electrons is the insulator's conduction edge less the channel's. By our own rule, the glass's valence edge passes over one filled level for every 20 anions, which in oxides usually puts it 0.2 to 0.7 eV under the highest, and with nitrogen can put it further. Its conduction edge passes over up to as many empty levels that are spread over fewer than ten atoms.", "run_times": ["r²SCAN and HSE06 on the channel's crystal in our DFT code (4 atoms): 11 s on 16 vCPUs (Intel Xeon).", "melt, quench and vibrations of the glass with PET-MAD, 6 runs (114 atoms): 1,691 to 1,789 s each on 4 vCPUs (AMD EPYC).", "r²SCAN relaxation of the glass in our DFT code, 6 runs (114 atoms): 129 to 417 s each on 16 vCPUs (AMD EPYC, Intel Xeon).", "levels of the glass in our DFT code, once with HSE06 and twice with dielectric-dependent PBE0, 6 runs (114 atoms): 328 to 854 s each on 16 vCPUs (Intel Xeon).", "melt and quench of the insulator on the channel with PET-MAD, 10 runs (298 atoms): 1,222 to 1,636 s each on 16 vCPUs (AMD EPYC).", "r²SCAN relaxation of the stack in our DFT code, 10 runs (388 atoms): 391 to 785 s each on 16 vCPUs (AMD EPYC, Intel Xeon)."]}